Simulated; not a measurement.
{"formula": "PbCd2F8", "space_group": "I-42m", "property": "spin–orbit splittings at the band edges", "method": {"name": "r²SCAN with spin–orbit coupling", "program": "dft", "known_error": "In our tests on 11 semiconductors with no atom heavier than tellurium, r²SCAN's split-off energies were typically 5% under the measured ones (in Carrier and Wei, arXiv:cond-mat/0403409), while its gaps are usually too narrow, and its spin splittings have had only one test against measurement (Sakano et al., arXiv:1205.3005)."}, "notes": ["The bands, and so the gap, were made self-consistent with spin–orbit coupling, with no atom moved.", "Coordinates of k are in the reciprocal axes of the conventional cell.", "The remaining notes are on the crystal's structure and ground state.", "The gap of a halide in r²SCAN is typically 25 to 35% too narrow, by our tests."], "structure": {"cell": {"a": 5.181, "c": 11.299}, "sites": [["Pb", "2a", 0, 0, 0], ["Cd", "4e", 0, 0, 0.3236], ["F", "8i", 0.185, 0.185, 0.167], ["F", "8i", 0.2312, 0.2312, 0.4441]], "relaxed_in": "r²SCAN", "starting_structure": "a calculated one, made by putting other elements into a structure from the Materials Project or the Crystallography Open Database and relaxing it with the learned potential PET-OMat"}, "values": {"r²SCAN_gap_without_the_coupling_eV": 2.25, "r²SCAN_gap_with_the_coupling_eV": 2.26, "valence_top_at": "near k = (0.5, 0, 0)", "conduction_bottom_at": "Γ", "valence_spin_splitting_meV": 13, "conduction_spin_splitting_meV": 0, "conduction_spin_splitting_coefficient_α_eV_Å": "under 0.05"}, "ground_state": {"method": "r²SCAN", "program": "dft", "energy_above_hull_meV_per_atom": 19, "magnetic_order": "none"}, "notes_on_the_results": {"notes": ["Without the coupling, neither edge is a threefold level that lies clear of the other bands, so no split-off energy is given.", "Spins at the valence edge: the band's two branches lie 13 meV apart. The edge is a valley away from the k-points at which time reversal makes them meet, so it has no linear coefficient. Of such points the band comes nearest to the edge at the zone-boundary point k = (0.5, 0, 0.5), 65 meV lower, near which its branches part by 2αk, with α of 0.07 eV Å roughly along [1 0 1] and under 0.05 across it.", "Spins at the conduction edge: the band's two branches lie within 1 meV of each other. Near Γ they have no splitting that is linear in k, or one with a coefficient under 0.05 eV Å."]}, "run_times": {"this_property": ["r²SCAN+SOC single point with band energies (11 atoms, 75 k-points, with a search for the band edges over many further k-points): 23 s on 16 vCPUs (Intel Xeon)."]}}